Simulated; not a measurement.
{"formula": "Al2O3", "space_group": "C2/m", "property": "refractive index and optical absorption", "method": {"name": "r²SCAN by independent particles, moved to HSE06's gap, without excitons, local fields, phonons or spin–orbit coupling", "program": "dft", "known_error": "In our tests on 54 crystals with direct gaps over 1.2 eV, it missed the refractive index measured below the gap by 3% on average, while Abbe numbers were about a quarter too high, and absorption near the edge was often only half the measured."}, "notes": ["The onsets share the error of HSE06's gap. In our tests on 19 crystals other than halides to which it gave over 6 eV, HSE06 missed the measured gap, mostly an edge of absorption, by 0.65 eV on average, and was usually too narrow.", "The remaining notes are on the crystal's structure and ground state.", "A crystal with this formula and space group has been made, but this one began from another, predicted structure, and needn't have the same arrangement of atoms.", "The gap in r²SCAN is typically 20 to 30% too narrow, by our tests."], "values": {"refractive_index_at_long_wavelengths": 1.6, "electronic_permittivity": 2.57, "refractive_index_at_589_nm": 1.61, "refractive_index_at_589_nm_by_polarisation": {"at 25° from a": 1.6, "along b": 1.61, "at 10° from c": 1.63}, "birefringence_at_long_wavelengths": 0.021, "birefringence_at_589_nm": 0.022, "abbe_number": 77, "onset_of_direct_absorption_at_1_per_μm_eV": 6.7, "onset_above_band_gap_eV": 0.12, "onset_of_direct_absorption_at_10_per_μm_eV": 7.85, "direct_absorption_at_589_nm_per_μm": 0, "efficiency_of_an_ideal_solar_cell_0.5_μm_thick_by_direct_absorption_percent": 0.0}, "measured": ["Measured on Al2O3 (sapphire, R-3c): electronic permittivity 3.071 (single crystal, extrapolated from visible refractive index, refractive index dispersion).", "Measured on Al2O3 (phase not stated): electronic permittivity 3.1.", "Measured on Al2O3 (phase not stated): electronic permittivity 3.13 (square of refractive index).", "Measured on Al2O3 (phase not stated): refractive index 1.768 (single crystal, at 589.3 nm, 300 K).", "Measured on Al2O3 (phase not stated): refractive index 1.768 (at 589 nm, in the basal plane, hexagonal).", "Measured on Al2O3 (phase not stated): refractive index 1.8 (rounded).", "Measured on Al2O3 (sapphire, R-3c): refractive index 1.76 (single crystal, at 1000 nm, in the basal plane).", "Measured on Al2O3 (sapphire, R-3c): refractive index 1.769 (at 589.3 nm, 293 K).", "Measured on Al2O3 (corundum, R-3c): refractive index 1.77 (single crystal, at 589 nm, in the basal plane, synthetic).", "Measured on Al2O3 (sapphire, R-3c): size of the birefringence 0.0079 (single crystal, at 900 nm).", "Measured on Al2O3 (phase not stated): size of the birefringence 0.008.", "Measured on Al2O3 (sapphire, R-3c): size of the birefringence 0.008 (single crystal, at 1053 nm)."], "structure": {"cell": {"a": 9.738, "b": 3.261, "c": 7.147, "beta": 104.64}, "sites": [["Al", "4i", 0.115, 0, 0.4313], ["Al", "4i", 0.238, 0, 0.8433], ["O", "4i", 0.0734, 0, 0.6664], ["O", "4i", 0.1923, 0, 0.0869], ["O", "4i", 0.3242, 0, 0.6234]], "relaxed_in": "r²SCAN", "starting_structure": "a calculated one from the Alexandria database"}, "ground_state": {"method": "r²SCAN", "program": "dft", "energy_above_hull_meV_per_atom": 88, "magnetic_order": "none"}, "notes_on_the_results": {"notes": ["Every transition is moved up by 1.06 eV, which makes the least direct gap 6.58 eV, as in HSE06. That is also its band gap.", "The transition across r²SCAN's least direct gap, at Γ, is allowed: its Kane energy 2|p|²/m is 1.61 eV, as a mean over polarisations.", "Some polarisation reaches 1 per μm at 6.59 eV, and at 7.53 eV all of them do, a spread of 0.94 eV. The first polarisation lies along c and the last along b, 90° apart.", "Up to 14 eV, the mean ε₂, smoothed, has a peak of 2.8 at 12.0 eV.", "The remaining notes are on the crystal's structure and ground state.", "The crystal lies 88 meV per atom above another structure of this formula, a measured one (COD 2300448) in space group R-3c."]}, "run_times": {"this_property": ["HSE06 single point (10 atoms, 48 k-points): 9 s on 16 vCPUs (AMD EPYC).", "r²SCAN single point with independent-particle optics, 2 runs (10 atoms, 162 k-points): 8 s (1 k-point for the optics, 19 empty bands) and 2.6 min (28 empty bands) on 4 vCPUs (AMD EPYC).", "Together these used 13 vCPU-minutes."]}}